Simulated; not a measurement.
{"formula": "Sr2UN3", "space_group": "Fddd", "property": "magnetic ordering temperature, exchange couplings and magnons", "method": {"name": "r²SCAN fit to collinear orders' energies, with a classical Monte Carlo", "program": "The DFT code and UppASD 6.0.2", "known_error": "Our tests had too few crystals with such spins to give its error."}, "notes": ["The couplings are from the energies of collinear orders, with the relaxed crystal held. 13 runs were made, in cells of up to 48 atoms. The k-meshes have 24 to 48 points.", "The Curie–Weiss temperature is much rougher than an ordering temperature, and can have the wrong sign where couplings compete.", "With the same couplings, quantum spins S would have mean-field and Curie–Weiss temperatures (S + 1)/S times as large as these classical ones.", "The remaining notes are on the crystal's structure and ground state.", "A partly filled 5f shell has several states in r²SCAN, and a calculation can end in one that is up to 0.1 eV per atom above the lowest, with another gap and another ranking of the magnetic orders. In our tests against measurement, r²SCAN bound U₂N₃ too strongly, by 0.12 to 0.15 eV per atom, though it had UN's formation energy right.", "The ground state's moments on uranium are the spins alone, without the orbital moments that spin–orbit coupling brings. The real moments on uranium, and their order, may be quite different, or they may vanish.", "r²SCAN puts the filled 5f levels of uranium too high and the empty ones too low, so the real gap may be much wider than r²SCAN's.", "With spin–orbit coupling a gap in r²SCAN is usually too narrow, so it needn't be nearer the real one than the gap without.", "r²SCAN can choose the wrong magnetic order, or give one to a crystal that really has none."], "structure": {"origin_choice": 2, "cell": {"a": 7.291, "b": 10.301, "c": 21.591}, "sites": [["Sr", "16g", 0.125, 0.125, 0.0428], ["Sr", "16g", 0.125, 0.125, 0.374], ["U", "16g", 0.125, 0.125, 0.5413], ["N", "16e", 0.4246, 0.125, 0.125], ["N", "32h", 0.1014, 0.3521, 0.7184]], "relaxed_in": "r²SCAN", "starting_structure": "a guess, made by putting other elements into another crystal's structure, and relaxing or resizing it with learned potentials"}, "values": {"neel_temperature_K": null}, "ground_state": {"method": "r²SCAN", "program": "dft", "energy_above_hull_meV_per_atom": 0, "magnetic_order": "antiferromagnetic"}, "notes_on_the_results": {"notes": ["Because of the f moments of U, none of the figures below is given as a value.", "They are fitted to E = −Σ J e·e over pairs of unit vectors, so a positive J favours parallel spins. There are 7 couplings, out to 7.3 Å, which take in those of longer bonds. Of the couplings, 1 is too small to tell from none, and taken as none. The fit misses the energies by 0.04 meV per spin, where those energies span 15 meV per spin. The spins are U 1.0 μB, by the orders' net moments. Spin–orbit coupling is left out, and the functional describes the f moments of U badly, so what follows may be far from the truth.", "The chief couplings in meV, each with the first atom's number of such neighbours and how their spins lie: U–U −5.78 (1 at 3.62 Å, opposed), −4.62 (2 at 3.62 Å, opposed), +0.18 (4 at 6.25 Å, parallel), +0.32 (2 at 6.31 Å, parallel), +0.25 (2 at 6.31 Å, opposed), −0.04 (4 at 7.27 Å, opposed).", "All of one atom's couplings add up to: U +16.0 meV. In such a sum each counts as positive where it favours this order. In the model, parallel spins lie 15 meV per spin above this order, with the structure held.", "In the model this order is stable against every small turn, so no spiral, canting or other order lies lower.", "In a classical Monte Carlo (UppASD) it orders at 33 K, against 62 K in mean field. The Curie–Weiss temperature is −52 K for these classical spins.", "Magnons, by UppASD's linear spin-wave theory without anisotropy: their band is 33 meV wide, and long waves travel at 13 km/s in the fastest direction and 6.2 in the slowest."]}, "run_times": {"this_property": ["r²SCAN single point, 13 runs (spin-polarised): from 21 s (24 atoms, 48 k-points) to 2.5 min (48 atoms, 24 k-points) on 16 vCPUs, summing to 12 min.", "UppASD, classical Heisenberg Monte Carlo temperature scan with the model's ground state and spin waves (4 spins and 30 couplings per cell, supercells of some thousands of spins): 14 s on 16 vCPUs (Intel Xeon).", "Together these used 3.3 vCPU-hours."]}}